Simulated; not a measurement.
{"formula": "ZnVP2O7", "space_group": "P2_1/c", "property": "altermagnetism and spin splitting", "method": {"name": "r²SCAN+U (U = 1 eV on V)", "program": "dft", "known_error": "Its classing of a given order agreed with a second analysis for all 137 antiferromagnets in our tests, so it is as sure as the calculated order and structure."}, "notes": ["The remaining notes are on the crystal's structure and ground state.", "In our tests on oxides, the gap in r²SCAN with a U missed measured ones by 0.5 eV on average, and was about as often too wide as too narrow.", "r²SCAN+U can choose the wrong magnetic order, or give one to a crystal that really has none."], "caution": "The crystal's structure or ground state is in some doubt; see the notes after the results.", "structure": {"cell": {"a": 7.031, "b": 8.447, "c": 9.036, "beta": 113}, "sites": [["Zn", "4e", 0.1949, 0.0562, 0.3122], ["V", "4e", 0.2654, 0.0747, 0.8938], ["P", "4e", 0.0312, 0.7199, 0.9679], ["P", "4e", 0.4359, 0.7305, 0.2533], ["O", "4e", 0.0177, 0.0896, 0.6584], ["O", "4e", 0.0507, 0.6171, 0.402], ["O", "4e", 0.1226, 0.2244, 0.4508], ["O", "4e", 0.2487, 0.666, 0.0965], ["O", "4e", 0.3833, 0.2371, 0.3009], ["O", "4e", 0.3798, 0.612, 0.801], ["O", "4e", 0.4719, 0.6009, 0.3784]], "relaxed_in": "r²SCAN+U (U = 1 eV on V)", "starting_structure": "a calculated one from the Materials Project"}, "values": {"is_altermagnet": false, "largest_spin_moment_within_a_sphere_μB": 2.27, "best_other_order_less_best_altermagnet_meV_per_magnetic_atom": -4.2}, "ground_state": {"method": "r²SCAN+U", "program": "dft", "energy_above_hull_meV_per_atom": 14, "magnetic_order": "antiferromagnetic"}, "notes_on_the_results": {"notes": ["In the calculated order, spins are opposed in all of the V–V pairs at 3.35 Å. The real crystal's pattern can be another.", "It isn't an altermagnet, since an inversion takes one spin's atoms to the other's, which makes the two spins' bands the same at every k-point. Of the orders that were searched, the best altermagnet lies 4.2 meV per V higher. That compares the best order of each sort on the structure and k-points of the search's rougher runs, and so leaves out what each gains by relaxing.", "The remaining notes are on the crystal's structure and ground state.", "Learned potentials relaxed some other structures of this formula and put them higher, and DFT didn't calculate them, so one may still be lower."]}}